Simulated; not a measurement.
{"formula": "Ag2BeSiS4", "space_group": "I-4", "property": "surface energy and band edges", "of": {"face": "(1 1 0)", "terminations": ["S, with AgSi at 0.26 Å beneath it as cut", "S, with AgBe at 0.26 Å beneath it as cut"]}, "method": {"name": "r²SCAN on a slab", "program": "dft"}, "notes": ["The cut breaks 5.2 Ag–S (2.55 to 2.57 Å), 2.6 Be–S (2.12 Å) and 2.6 Si–S (2.14 Å) bonds per nm², for the two new faces together.", "The slab's two sides differ, so its energy and stress are their means, and any pair of numbers is in the order of the terminations.", "The slab is bare and stoichiometric. A learned potential (PET-OMat) chose its cut.", "The remaining notes are on the crystal's structure and ground state.", "r²SCAN puts Cu's and Ag's filled d levels too high, so such a compound's gap is typically 0.6 to 1.1 eV too narrow, and can close."], "caution": "Some of these results are doubtful; see the notes after them.", "values": {"mean_surface_energy_J_per_m2": null, "ionisation_energy_eV": null, "electron_affinity_eV": null}, "structure": {"cell": {"a": 5.63, "c": 9.646}, "sites": [["Ag", "2a", 0, 0, 0], ["Ag", "2c", 0, 0.5, 0.25], ["Be", "2b", 0, 0, 0.5], ["Si", "2d", 0, 0.5, 0.75], ["S", "8g", 0.1858, 0.25, 0.6232]], "relaxed_in": "r²SCAN", "starting_structure": "a calculated one from the Alexandria database", "slab": {"atoms": 40, "thickness_A": 19.9, "surface_cell": {"a": 6.25, "b": 6.25, "gamma": 100.9}}}, "ground_state": {"method": "r²SCAN", "program": "dft", "energy_above_hull_meV_per_atom": 0, "magnetic_order": "none"}, "notes_on_the_results": {"notes": ["As cut, the slab has an electric field inside, from a polar cut or from charge that passes between its sides, and it wasn't relaxed. Another termination of this face needn't have one. Such a field tilts a slab's levels, and makes its energy depend on its thickness. So its figures are unreliable, and none is given as a value."], "on_the_method": {"known_error": "None applies, since it gives no value."}}, "run_times": {"this_property": ["The learned potential PET-OMat, first guess at the structure, which DFT may not use (8 atoms): 10 s on 4 vCPUs (AMD EPYC).", "The learned potential PET-OMat, screening and relaxations of candidate slabs, 4 runs (at most 128 atoms): from 72 s (1 face) to 6.7 min (14 faces) on 16 vCPUs (AMD EPYC), summing to 11 min.", "r²SCAN single point, 20 runs: from 15 s (48 atoms, 6 k-points, cell with vacuum) to 5.9 min (80 atoms, 54 k-points, cell with vacuum) on 16 vCPUs (AMD EPYC), summing to 26 min.", "r²SCAN single point, 8 runs: from 8 s (8 atoms, 112 k-points) to 82 s (48 atoms, 4 k-points, cell with vacuum) on 4 vCPUs, summing to 3.5 min.", "r²SCAN relaxation in a fixed cell, 6 runs (cell with vacuum): from 28 s (32 atoms, 9 k-points, 5 steps) to 95 s (48 atoms, 9 k-points, 15 steps) on 16 vCPUs (AMD EPYC), summing to 6.0 min.", "r²SCAN single point with band energies, 3 runs (cell with vacuum): from 52 s (48 atoms, 12 k-points, bands at 20 k-points) to 2.6 min (80 atoms, 8 k-points, bands at 22 k-points) on 16 vCPUs (AMD EPYC), summing to 5.5 min.", "r²SCAN single point with band energies (8 atoms, 4×4×4 k-mesh, bands at 1 k-point): 11 s on 4 vCPUs (Intel Xeon).", "HSE06 single point with band energies (8 atoms, 4×4×4 k-mesh, bands at 1 k-point): 16 s on 16 vCPUs (Intel Xeon).", "HSE06 single point, 3 runs (cell with vacuum): from 2.8 min (32 atoms, 4 k-points) to 16 min (48 atoms, 6 k-points) on 16 vCPUs (AMD EPYC), summing to 33 min.", "Together these used 22 vCPU-hours.", "These runs were for 6 cuts of its faces together."]}}